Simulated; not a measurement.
{"material": "amorphous SiO₂/largely crystalline HfO₂ with an oxide layer of Mo, at 3.6×10¹⁴ cations/cm²", "family": "thinner and thicker dipole layers between amorphous silica and largely crystalline hafnia", "design": {"dopant": "Mo", "codopant": null, "share": 50, "cations": 4}, "added_cations_1e14_per_cm2": {"Mo": 3.63}, "method": "Learned potentials made this structure. NEP89 quenched the two films, and PET-MAD relaxed them, and then, with every mass set to 25 u, melted the middle of the stack at 5000 K, held it at 3200 K for 4.5 ps, cooled it to 1400 K in 9 ps and then to 100 K, and relaxed it. r²SCAN at 500 eV (PAW, Γ point, dipole correction) then relaxed it for up to 12 steps, towards 0.12 eV/Å. Atoms tagged 0 stayed where the potentials put them, and those tagged 2 moved as one body. The undoped stacks' and crystalline oxides' values were calculated beforehand in the DFT code, with the same PAW files. A threshold shift is the vacuum step of a blank, which is the same stack with a layer of HfO₂, less this stack's. The blank's layer has as many cations as this one. What HSE06 adds to the blank is taken from a blank with eight. No cell was tested for whether bonds still join the silica to the hafnia.", "check_against_measurements": "At this dose the method failed its check. With La, Al and Y, mean shifts from the blank were 0.165 V off, where predicting no shift gives 0.166, though the three came out in the measured order. From the stack with no layer, which wasn't the check's zero, they were 0.05 V off. The measured values were interpolated or scaled from other doses, and the other elements and quantities are unchecked at this one. No measured shift was compared for Mo.", "limits": "There is no silicon channel, gate metal or fixed charge, and the layer was put at the interface by hand. The potentials have no explicit long-range electrostatics. PET-MAD's energies favour large dipoles more than r²SCAN's do, so it probably exaggerates differences between layers. The slab's free faces can set its gap. The melt's height is fixed by an assumed volume for each oxide, which the added thickness mostly repeats.", "note": "This is one small glass. Its step scatters from glass to glass by 0.6 to 1.2 V, depending on the layer, so only the mean of many is a prediction. A state's shares are as the DFT code divides it among the atoms, and another division would give other shares.", "zero_of_the_shifts": "The blank only adds HfO₂ to HfO₂, which should shift nothing, yet its vacuum step lies 0.21 ± 0.05 V from that of the stack with no layer, for an unknown cause. So the zero of these shifts is unsure by about that much, and those from the blank were mostly more negative than the measured ones. This layer's mean shift is negative from the blank and positive from the stack with no layer, so the calculation doesn't show which way it moves a threshold.", "r2SCAN": {"vacuum_step_hafnia_less_silica_eV": -0.936, "slab_gap_eV": 2.325, "highest_filled_state_shares": {"O": 0.96, "Si": 0.0, "Hf": 0.04, "Mo": 0.0}, "lowest_empty_state_shares": {"O": 0.38, "Si": 0.01, "Hf": 0.03, "Mo": 0.58}, "threshold_shift_V": -0.635, "largest_force_left_eV_per_angstrom": 0.091, "dopants": {"Mo": {"effective_coordination_number": 4.24, "oxygen_bond_angstrom": 1.8, "share_of_its_oxygens_on_Si": 0.16, "share_of_its_oxygens_on_Hf": 0.68}}, "Si_O_Si_bridges": 41, "oxygens_on_one_Si": 14, "O_O_bonds": 0}, "structure_from_the_learned_potentials": {"cell_angstrom": [10.5, 10.5, 29.0], "elements": "O O O O O Si Si O O O O O O O Si O O Si O O O Si Si Si Si O O Si O O O Si O Si O O O O O O O Si O O O Si O Si O O Si Si O O Si O Si O O Si Si O O O Si O Si O O Si O Si Hf Hf Hf Hf Hf O O O O Hf O O Hf O Hf Hf Hf O O O O Hf O Hf O O O O O O O O O O O O O O O Hf Hf O Hf O Hf O O O Hf O Hf O O O O Hf O Hf O Hf Hf Hf O O O O O O O O O Hf O O O O Mo O O O O O O Mo O O Mo Mo", "tags": "1110111100111110000111101000101100000110110110000100000100101100011000012121212121222121221112221112222122112112122122121111221111112122122122111111111111111111", "positions_angstrom": [[10.374, 8.643, 12.579], [2.573, 7.467, 10.518], [2.269, 4.473, 10.133], [6.349, 4.383, 5.894], [6.807, 9.038, 9.288], [3.344, 6.831, 11.792], [2.066, 4.209, 11.773], [4.874, 6.344, 11.525], [3.03, 7.819, 6.246], [0.044, 4.913, 8.624], [1.435, 4.361, 16.265], [5.596, 2.139, 13.449], [9.22, 8.661, 10.067], [7.253, 5.041, 11.359], [3.075, 0.93, 11.051], [4.617, 9.996, 6.414], [5.6, 1.878, 5.9], [1.66, 4.864, 8.68], [2.139, 3.711, 7.648], [2.388, 5.7, 12.395], [5.872, 6.166, 16.0], [5.409, 4.639, 15.814], [2.48, 8.752, 9.536], [7.954, 4.515, 6.158], [6.418, 6.398, 11.0], [3.749, 8.804, 8.595], [10.024, 2.492, 7.58], [2.183, 3.877, 6.027], [6.343, 2.876, 10.17], [4.959, 3.397, 7.973], [7.542, 9.911, 14.035], [7.614, 3.535, 10.91], [3.728, 3.622, 5.597], [8.817, 10.15, 6.294], [9.662, 0.844, 5.562], [1.021, 2.878, 5.432], [1.15, 9.013, 8.593], [4.483, 4.174, 17.075], [6.394, 6.43, 9.383], [2.187, 6.271, 8.085], [0.577, 3.658, 11.969], [4.261, 3.039, 13.767], [5.723, 0.973, 8.373], [10.344, 0.439, 9.973], [2.669, 10.004, 10.482], [6.803, 7.678, 8.445], [1.872, 5.429, 5.619], [10.202, 9.527, 9.076], [5.679, 7.827, 7.276], [1.732, 1.487, 11.649], [5.149, 3.364, 6.346], [10.038, 2.383, 5.952], [9.385, 9.998, 7.795], [8.171, 4.303, 7.773], [5.798, 0.552, 6.79], [3.937, 1.852, 10.048], [9.48, 3.697, 8.522], [8.848, 3.365, 5.412], [7.407, 10.441, 11.374], [4.233, 8.568, 7.081], [6.696, 6.929, 17.171], [8.992, 3.234, 9.986], [7.244, 10.468, 6.411], [8.555, 5.945, 5.641], [9.135, 7.288, 6.361], [3.33, 3.351, 12.456], [5.223, 2.294, 9.151], [8.223, 7.359, 7.72], [0.26, 7.228, 6.538], [1.817, 6.752, 6.574], [8.934, 8.699, 5.559], [7.713, 9.044, 10.64], [0.964, 1.35, 23.152], [4.632, 4.79, 19.372], [3.559, 3.1, 22.067], [0.032, 8.516, 19.538], [8.807, 6.6, 22.044], [3.685, 3.013, 19.893], [2.442, 4.849, 21.772], [3.523, 8.028, 12.941], [7.687, 4.851, 21.759], [10.286, 1.76, 11.474], [4.929, 3.104, 23.54], [7.372, 10.094, 23.577], [6.224, 1.348, 23.163], [1.298, 2.231, 18.417], [3.56, 6.602, 22.064], [7.312, 1.077, 13.039], [8.805, 10.1, 22.043], [2.116, 3.098, 23.588], [8.158, 6.179, 17.29], [4.742, 4.508, 14.362], [9.48, 8.691, 17.859], [6.224, 4.85, 23.16], [10.174, 3.1, 23.519], [0.968, 4.847, 23.154], [8.998, 1.114, 17.662], [7.185, 7.742, 11.522], [1.31, 7.233, 18.761], [4.969, 1.356, 21.582], [4.969, 8.35, 21.58], [7.373, 6.6, 23.575], [2.114, 6.6, 23.581], [6.712, 0.843, 16.827], [7.688, 8.349, 21.756], [10.216, 1.353, 21.562], [6.022, 9.78, 18.77], [6.524, 4.376, 19.066], [10.217, 8.354, 21.564], [8.687, 7.563, 14.299], [3.383, 2.449, 15.048], [6.225, 8.347, 23.159], [8.426, 4.919, 19.126], [7.372, 3.101, 23.577], [0.968, 8.351, 23.152], [3.82, 6.563, 19.991], [3.557, 10.103, 22.063], [4.928, 10.103, 23.535], [7.148, 8.44, 16.722], [2.113, 10.101, 23.584], [4.89, 10.298, 17.017], [8.973, 6.703, 19.924], [2.736, 1.212, 19.467], [8.898, 10.169, 19.85], [10.175, 6.601, 23.518], [4.928, 6.602, 23.54], [2.683, 4.883, 18.393], [4.636, 8.317, 19.399], [9.002, 3.068, 19.909], [9.333, 7.565, 16.14], [6.569, 3.502, 15.893], [2.763, 3.083, 16.848], [8.805, 3.101, 22.044], [10.09, 1.463, 19.336], [2.441, 1.352, 21.769], [10.216, 4.848, 21.566], [3.648, 1.216, 17.636], [2.443, 8.354, 21.771], [4.967, 4.855, 21.581], [3.605, 10.012, 19.983], [10.172, 10.106, 23.517], [7.688, 1.349, 21.766], [0.998, 10.376, 19.527], [7.872, 9.946, 18.052], [4.018, 0.401, 12.353], [10.1, 9.386, 15.392], [4.635, 9.916, 15.012], [8.205, 2.677, 12.133], [3.528, 9.708, 13.636], [10.446, 4.908, 18.505], [5.878, 6.884, 18.548], [3.933, 8.726, 17.58], [8.507, 2.006, 14.878], [9.523, 0.624, 12.943], [0.59, 6.728, 16.282], [7.891, 2.357, 16.435], [1.999, 10.082, 14.172], [8.768, 3.612, 17.257], [9.347, 9.276, 13.769], [1.225, 5.671, 17.675]]}, "structure_after_r2SCAN": {"cell_angstrom": [10.5, 10.5, 29.0], "elements": "O O O O O Si Si O O O O O O O Si O O Si O O O Si Si Si Si O O Si O O O Si O Si O O O O O O O Si O O O Si O Si O O Si Si O O Si O Si O O Si Si O O O Si O Si O O Si O Si Hf Hf Hf Hf Hf O O O O Hf O O Hf O Hf Hf Hf O O O O Hf O Hf O O O O O O O O O O O O O O O Hf Hf O Hf O Hf O O O Hf O Hf O O O O Hf O Hf O Hf Hf Hf O O O O O O O O O Hf O O O O Mo O O O O O O Mo O O Mo Mo", "tags": "1110111100111110000111101000101100000110110110000100000100101100011000012121212121222121221112221112222122112112122122121111221111112122122122111111111111111111", "positions_angstrom": [[10.789, 8.82, 12.594], [2.604, 7.528, 10.564], [2.304, 4.488, 10.126], [6.349, 4.383, 5.894], [6.826, 9.027, 9.304], [3.376, 6.876, 11.829], [2.155, 4.226, 11.777], [4.894, 6.373, 11.521], [3.03, 7.819, 6.246], [0.044, 4.913, 8.624], [1.769, 4.345, 16.281], [5.718, 2.091, 13.391], [9.248, 8.668, 10.102], [7.252, 5.01, 11.365], [3.133, 0.935, 11.074], [4.617, 9.996, 6.414], [5.6, 1.878, 5.9], [1.66, 4.864, 8.68], [2.139, 3.711, 7.648], [2.443, 5.716, 12.41], [6.251, 6.088, 15.947], [5.752, 4.567, 15.757], [2.484, 8.778, 9.541], [7.954, 4.515, 6.158], [6.435, 6.375, 11.001], [3.749, 8.804, 8.595], [10.024, 2.492, 7.58], [2.183, 3.877, 6.027], [6.4, 2.849, 10.152], [4.959, 3.397, 7.973], [7.808, 9.881, 14.066], [7.647, 3.508, 10.929], [3.728, 3.622, 5.597], [8.817, 10.15, 6.294], [9.662, 0.844, 5.562], [1.021, 2.878, 5.432], [1.15, 9.013, 8.593], [4.857, 4.093, 17.037], [6.408, 6.426, 9.384], [2.187, 6.271, 8.085], [0.671, 3.656, 11.966], [4.426, 3.038, 13.74], [5.723, 0.973, 8.373], [10.378, 0.45, 9.957], [2.686, 10.077, 10.407], [6.803, 7.678, 8.445], [1.872, 5.429, 5.619], [10.202, 9.527, 9.076], [5.679, 7.827, 7.276], [1.804, 1.455, 11.734], [5.149, 3.364, 6.346], [10.038, 2.383, 5.952], [9.385, 9.998, 7.795], [8.171, 4.303, 7.773], [5.798, 0.552, 6.79], [3.971, 1.893, 10.079], [9.48, 3.697, 8.522], [8.848, 3.365, 5.412], [7.415, 10.395, 11.406], [4.233, 8.568, 7.081], [7.049, 6.875, 17.121], [9.024, 3.238, 9.992], [7.244, 10.468, 6.411], [8.555, 5.945, 5.641], [9.135, 7.288, 6.361], [3.44, 3.38, 12.466], [5.245, 2.301, 9.155], [8.223, 7.359, 7.72], [0.26, 7.228, 6.538], [1.817, 6.752, 6.574], [8.934, 8.699, 5.559], [7.732, 9.014, 10.654], [1.363, 1.332, 23.142], [5.014, 4.772, 19.357], [3.957, 3.083, 22.057], [0.389, 8.481, 19.52], [9.206, 6.582, 22.034], [4.056, 2.998, 19.872], [2.841, 4.831, 21.761], [3.562, 8.037, 13.01], [8.086, 4.833, 21.749], [10.381, 1.778, 11.452], [5.328, 3.087, 23.53], [7.77, 10.077, 23.567], [6.622, 1.331, 23.153], [1.662, 2.215, 18.418], [3.958, 6.584, 22.054], [7.462, 1.014, 13.059], [9.204, 10.082, 22.033], [2.515, 3.08, 23.578], [8.523, 6.152, 17.264], [4.998, 4.473, 14.337], [9.844, 8.656, 17.833], [6.623, 4.832, 23.15], [10.572, 3.082, 23.509], [1.367, 4.83, 23.144], [9.372, 1.103, 17.644], [7.23, 7.703, 11.523], [1.693, 7.241, 18.74], [5.368, 1.339, 21.572], [5.368, 8.333, 21.57], [7.771, 6.582, 23.565], [2.513, 6.583, 23.57], [7.075, 0.828, 16.793], [8.087, 8.332, 21.746], [10.615, 1.336, 21.552], [6.405, 9.731, 18.725], [6.908, 4.364, 19.078], [10.615, 8.336, 21.554], [9.078, 7.559, 14.23], [3.602, 2.432, 15.037], [6.624, 8.33, 23.149], [8.809, 4.892, 19.102], [7.771, 3.084, 23.567], [1.367, 8.333, 23.141], [4.209, 6.547, 19.985], [3.956, 10.086, 22.053], [5.327, 10.086, 23.525], [7.514, 8.387, 16.679], [2.512, 10.083, 23.574], [5.25, 10.279, 16.984], [9.364, 6.695, 19.901], [3.107, 1.179, 19.459], [9.261, 10.148, 19.825], [10.574, 6.584, 23.508], [5.327, 6.584, 23.53], [3.083, 4.919, 18.363], [5.012, 8.297, 19.371], [9.388, 3.046, 19.896], [9.677, 7.541, 16.117], [6.929, 3.448, 15.782], [3.095, 3.059, 16.866], [9.204, 3.083, 22.034], [10.461, 1.44, 19.321], [2.839, 1.335, 21.759], [10.615, 4.831, 21.556], [4.013, 1.189, 17.626], [2.842, 8.336, 21.76], [5.365, 4.837, 21.571], [3.998, 9.994, 19.968], [10.571, 10.088, 23.507], [8.086, 1.332, 21.755], [1.369, 10.351, 19.517], [8.252, 9.926, 18.019], [4.112, 0.344, 12.314], [10.346, 9.43, 15.405], [4.933, 9.899, 14.966], [8.272, 2.661, 12.143], [3.703, 9.726, 13.689], [10.844, 4.909, 18.541], [6.211, 6.839, 18.484], [4.294, 8.719, 17.558], [8.933, 1.992, 14.893], [9.628, 0.616, 12.877], [0.931, 6.73, 16.269], [8.26, 2.341, 16.418], [2.246, 10.185, 14.344], [9.098, 3.617, 17.256], [9.643, 9.286, 13.766], [1.596, 5.669, 17.663]]}, "run_times": ["melt and quench of 2 cells with the learned potential PET-MAD, 64 runs (160 atoms): 2,015 to 5,347 s each on 4 vCPUs (AMD EPYC, Intel Xeon).", "r²SCAN relaxation, 128 runs (160 atoms): 120 to 696 s each on 16 vCPUs (AMD EPYC, Intel Xeon).", "HSE06 single point, 4 runs (160 atoms): 704 to 788 s each on 16 vCPUs (AMD EPYC, Intel Xeon)."]}